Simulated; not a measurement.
{"molecule": "SiCl3(NMe2)", "what": "The cross section and rate for the ionisation of trichloro(dimethylamino)silane by electrons, with its polarisability, in the gas", "formula": "C2H6Cl3NSi", "ligands": {"NMe2": "dimethylamido"}, "about": "Each species is calculated as one molecule in vacuum, in its lowest form found. Molecules are chosen to fill series, and some have never been made.", "series": ["The ions of MCl3(NMe2), in the gas", "The ions of Si(NMe2)X3, in the gas", "The ions of SiCl3X, in the gas", "The ions of SiClₙ(NMe2), in the gas", "The ions of SiCl₄₋ₙ(NMe2)ₙ, in the gas"], "method": {"structure": "The lowest form found of the neutral, a singlet, from starts that the learned potential OrbMol-v2 proposed. It was relaxed in ωB97X-D3(BJ), in PySCF.", "cross_section": "The binary-encounter-Bethe (BEB) model of Kim and Rudd (Phys. Rev. A 50, 3954), a formula with no fitted constant, on the binding and kinetic energies of Hartree–Fock orbitals from PySCF 2.15.1. Those are in def2-TZVP. The level with the largest share (99%) of the orbital that ωB97X-D3(BJ)'s ion lacks is moved to ωB97M-V's vertical ionisation energy, as is any that lies above that, and the others keep Hartree–Fock's energies, which are often too deep. The rates depend strongly on those levels, so they're rougher than the peak. It's the total over all the ions that a collision gives, but leaves out excitation followed by autoionisation. Orbitals of like energies are listed together. Atoms beyond Ne have that basis uncontracted, and SBKJC core potentials, after Huo and Kim (Chem. Phys. Lett. 319, 576). Ionisation from those cores is left out.", "on_G₀W₀'s_levels": "The same sum, on ωB97X-D3(BJ)'s orbitals in that basis, with their binding energies from PySCF's G₀W₀ (density-fitted, by analytic continuation), and with no level moved. Each estimates a band of the photoelectron spectrum, without spin–orbit coupling, though beyond about 20 eV a real band often breaks up into satellites. Levels that DFT puts deeper than 40 eV only keep DFT's energies, and are marked so. A level's make-up is Löwdin's, in the free atoms' orbitals.", "dipole_and_polarisability": "ωB97M-V without its VV10 term, in PySCF, with all electrons in x2c-TZVPPall and diffuse functions. The polarisability is the electronic part alone, from the dipole in small static fields."}, "checks_against_measurements": ["On 13 measured peak cross sections of main-group molecules (etchants, CO2 and halides of Si, Ga, Ge and Sn), BEB on Hartree–Fock's levels is off by a mean of 1.54 Å² (20.6%), and it misses the limits that were set beforehand (20% in values, 50% in their differences, and 85% of those with the right sign). Its mean signed error is -9.8%, and its largest is 3.71 Å². Its differences between related molecules are 38% off, and 10 of the 11 that are clearly not zero have the right sign. On those 13, BEB on G₀W₀'s levels is off by 22.7%, and misses the limits too. On 7 more (alcohols, oxides of nitrogen and C2H2), which are too few to judge, the two are off by 12.5% and 20.6%, or 16.1% and 19.5% with a rough value for SiMe4.", "The rates, and the cross sections away from the peak, aren't checked.", "On 240 measured photoelectron bands up to 20 eV, of 50 small closed-shell molecules with no metal (matched in order), G₀W₀ is off by a mean of 0.24 eV (1.6%) and at most 1.0 eV, which passes the limit of 3% that was set beforehand. On 58 measured first bands of closed shells, many with heavy atoms, G₀W₀ is off by a mean of 0.15 eV (1.3%) and at most 0.5 eV, which passes the limit of 3% that was set beforehand. Radicals' aren't checked.", "On 16 measured polarisabilities (of hydrides, halides, three metallocenes and OsO4), ωB97M-V is off by a mean of 0.31 Å³ (3.6%), which passes the limit of 6% that was set beforehand, as do its trends. It had no case like this one, so this counts as unchecked."], "vertical_ionisation_energy_eV": {"ωB97M-V": 9.19, "PBE0-D3(BJ)": 9.01, "r²SCAN-D4": 8.86, "B2GP-PLYP-D3(BJ)": 9.2, "CCSD(T)": 9.3}, "Hartree–Fock_orbitals_[binding_eV,kinetic_eV,electrons]": [[10.5, 40.7, 2, "moved to the ionisation energy"], [12.4, 25.0, 2], [12.7, 24.9, 4], [13.3, 27.2, 2], [13.5, 23.4, 4], [14.6, 29.3, 2], [14.6, 32.8, 2], [15.3, 25.9, 4], [15.4, 22.0, 2], [17.2, 32.1, 2], [17.5, 23.1, 2], [17.6, 26.4, 2], [19.4, 26.7, 2], [24.0, 36.3, 2], [26.4, 36.9, 2], [29.9, 14.9, 4], [30.9, 14.9, 2], [33.5, 44.2, 2], [306.7, 436.0, 4], [423.6, 601.8, 2]], "BEB_cross_section_Å²": {"10 eV": 0.111, "12 eV": 0.398, "15 eV": 1.78, "20 eV": 5.99, "30 eV": 12.2, "50 eV": 17.5, "70 eV": 18.7, "100 eV": 18.2, "200 eV": 14.3, "500 eV": 8.29, "1000 eV": 5.0}, "its_peak": {"eV": 74, "Å²": 18.7}, "BEB_rate_coefficient_for_Maxwellian_electrons_m³_per_s": {"kT = 2 eV": {"value": 3.1e-16, "with_the_methods'_highest_and_lowest_ionisation_energies": [3e-16, 3.6e-16]}, "kT = 3 eV": {"value": 2.8e-15, "with_the_methods'_highest_and_lowest_ionisation_energies": [2.8e-15, 3e-15]}, "kT = 5 eV": {"value": 2.1e-14, "with_the_methods'_highest_and_lowest_ionisation_energies": [2.1e-14, 2.2e-14]}, "kT = 10 eV": {"value": 1.2e-13, "with_the_methods'_highest_and_lowest_ionisation_energies": [1.2e-13, 1.2e-13]}}, "on_G₀W₀'s_levels": {"G₀W₀_levels_[binding_eV,kinetic_eV,electrons,make-up]": [[9.5, 41.6, 2, "65% N 2p"], [11.7, 25.3, 2, "100% Cl 3p"], [12.0, 25.2, 4, "94% Cl 3p"], [12.5, 28.3, 2, "74% Cl 3p"], [12.7, 23.7, 4, "95% Cl 3p"], [13.7, 29.1, 2, "29% C 2p, 26% Cl 3p"], [13.8, 32.7, 2, "50% C 2p, 32% H 1s"], [14.4, 25.0, 2, "67% Cl 3p"], [14.4, 28.1, 2, "55% C 2p, 35% H 1s"], [14.5, 22.0, 2, "72% Cl 3p"], [16.1, 32.6, 2, "40% C 2p, 26% N 2p"], [16.2, 26.3, 2, "46% C 2p, 22% N 2p"], [16.3, 23.9, 2, "36% Cl 3p, 24% C 2p"], [17.9, 27.0, 2, "24% Cl 3p"], [21.4, 36.6, 2, "26% H 1s, 24% C 2s"], [23.5, 38.1, 2, "47% C 2s, 30% H 1s"], [25.3, 15.0, 4, "84% Cl 3s"], [26.2, 16.2, 2, "70% Cl 3s"], [28.6, 43.5, 2, "43% N 2s, 20% C 2s"], [280.6, 435.5, 4, "99% C 1s", "DFT's"], [392.5, 601.4, 2, "100% N 1s", "DFT's"]], "BEB_cross_section_Å²": {"10 eV": 0.0571, "12 eV": 0.35, "15 eV": 2.44, "20 eV": 7.34, "30 eV": 14.3, "50 eV": 19.8, "70 eV": 20.9, "100 eV": 20.1, "200 eV": 15.6, "500 eV": 9.01, "1000 eV": 5.41}, "its_peak": {"eV": 71, "Å²": 20.9}, "BEB_rate_coefficient_for_Maxwellian_electrons_m³_per_s": {"kT = 2 eV": 3.7e-16, "kT = 3 eV": 3.5e-15, "kT = 5 eV": 2.5e-14, "kT = 10 eV": 1.4e-13}, "agreement": "Its first level, at 9.53 eV, is 4% above ωB97M-V's vertical ionisation energy. Its peak is 12% above that on Hartree–Fock's levels, and its rate at kT = 3 eV is 22% above theirs."}, "in_ωB97M-V": {"dipole_moment_D": 2.48, "mean_polarisability_Å³": 14.5}, "atoms_in_ωB97X-D3(BJ)_Å": "Si 0.000 0.000 0.000; Cl 1.265 0.310 1.559; Cl -1.823 -0.541 0.715; Cl -0.243 1.805 -0.928; C 2.022 -1.258 -1.352; N 0.608 -1.204 -1.009; C -0.246 -1.889 -1.970; H 2.222 -0.783 -2.331; H 2.356 -2.308 -1.403; H 2.626 -0.748 -0.590; H -1.298 -1.839 -1.660; H -0.159 -1.446 -2.980; H 0.040 -2.952 -2.034", "run_times": ["ωB97X-D3(BJ) relaxations of a neutral species, with its vibrations, and its single points in four functionals and with spin–orbit coupling, and its ions at that structure, its Hartree–Fock orbitals and its dipole in small fields, in PySCF (13 atoms): 406 s on 8 vCPUs (AMD EPYC).", "ωB97X-D3(BJ) single points of a neutral and its cation, with the neutral's Hartree–Fock orbitals and G0W0 levels, in PySCF (13 atoms): 132 s on 8 vCPUs (AMD EPYC)."]}